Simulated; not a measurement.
{"formula": "BaMg2Ga2", "space_group": "I4/mmm", "property": "relaxed structure and formation energy", "method": {"name": "r²SCAN", "program": "dft", "known_error": "On alloys and other crystals with few anions or none in our tests, it missed measured formation enthalpies by 0.05 eV per atom and volumes by 1.5% on average. Its competing phases and elements may have used any of our builds. Put on one zero, their energies agreed within 0.13 meV per atom in nine of ten, but about one magnetic run in fifty ended in another state."}, "notes": ["A learned potential took the relaxation's first steps, and DFT finished it. No distortion of lower symmetry was looked for, except any that an order of spins or orbitals brings, so the crystal may be unstable against one.", "The hull is built from a list of measured and predicted phases of these elements, in the same method. Most of those were relaxed by a learned potential and then loosely by DFT, which in a few left the potential's cell as it was.", "The states at the Fermi level are averaged over about 0.1 eV.", "The formation energy is relative to bcc Ba, hcp Mg and α-Ga.", "Our list of phases has no other structure of this formula, so none was compared."], "structure": {"cell": {"a": 4.722, "c": 11.565}, "sites": [["Ba", "2a", 0, 0, 0], ["Mg", "4d", 0, 0.5, 0.25], ["Ga", "4e", 0, 0, 0.3894]], "relaxed_in": "r²SCAN", "before_relaxation": {"source": "a calculated one from the Open Quantum Materials Database", "space_group": "I4/mmm", "cell": {"a": 4.748, "c": 11.66}, "sites": [["Ba", "2a", 0, 0, 0], ["Mg", "4d", 0, 0.5, 0.25], ["Ga", "4e", 0, 0, 0.3881]]}}, "values": {"formation_energy_eV_per_atom": -0.389, "energy_above_hull_meV_per_atom": 0, "cohesive_energy_eV_per_atom": 2.62, "band_gap_eV": 0.0, "states_at_fermi_level_per_eV_per_atom": 0.43, "unenhanced_sommerfeld_coefficient_mJ_per_K2_per_mol_of_atoms": 1.02, "density_g_per_cm3": 4.19, "volume_Å3_per_atom": 25.78, "magnetic_order": "none", "dimensions_of_bonding": 3, "is_polar": false, "nearest_neighbours_Å": {"Ga–Ga": 2.56, "Mg–Ga": 2.86, "Ba–Ga": 3.58}, "neighbours": {"Ba": "8 Ga at 3.58 Å and 8 Mg at 3.73 Å", "Mg": "4 Ga at 2.86 Å, 4 Mg at 3.34 Å and 4 Ba at 3.73 Å [distorted cuboctahedron]", "Ga": "1 Ga at 2.56 Å, 4 Mg at 2.86 Å and 4 Ba at 3.58 Å"}, "lowest_mixture_of_other_formulas": [{"formula": "BaMg5Ga2", "space_group": "Immm", "share_of_atoms": 0.64, "formation_energy_eV_per_atom": -0.261, "structure_is_from": "OQMD"}, {"formula": "BaGa2", "space_group": "P6/mmm", "share_of_atoms": 0.36, "formation_energy_eV_per_atom": -0.577, "structure_is_from": "the Materials Project"}], "energy_above_that_mixture_meV_per_atom": -14}, "notes_on_the_results": {"notes": ["The relaxed crystal is itself among the listed phases, one from OQMD.", "No moments survive from a start with parallel spins."]}, "run_times": {"relaxation_and_ground_state": ["The learned potential PET-MAD, first guess at the structure, which DFT may not use (5 atoms): 12 s on 4 vCPUs (AMD EPYC).", "r²SCAN single point (5 atoms, 75 k-points, spin-polarised): 10 s on 4 vCPUs (Intel Xeon).", "r²SCAN relaxation (5 atoms, 288 k-points, 4 steps): 10 s on 4 vCPUs (AMD EPYC).", "r²SCAN single point, 3 runs (5 atoms): from 6 s (243 k-points, light settings) to 12 s (864 k-points) on 4 vCPUs (AMD EPYC), summing to 26 s.", "r²SCAN single point with band energies (5 atoms, 400 k-points, bands at 153 k-points): 16 s on 4 vCPUs (AMD EPYC).", "Together these used 4.9 vCPU-minutes."]}}